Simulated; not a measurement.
{"formula": "Hf6NiSb2", "space_group": "P-62m", "property": "phonon-limited electrical resistivity", "method": {"name": "Harmonic phonons and their coupling to the electrons by linear response in r²SCAN, without spin–orbit coupling, and then the Boltzmann equation, whose result our own script scales to the converged plasma energy", "program": "dft", "known_error": "In our tests it gave 0.35 to 1.6 times the measured resistivities of 37 compounds, and typically 0.85 times."}, "notes": ["The mesh of phonons stands for a supercell 14 Å wide. The electrons' smearing of 0.4 eV, with which the phonons were calculated, can hide a weak charge-density wave. For the sums over the Fermi surface, the phonons and their coupling were interpolated onto a much denser mesh.", "The resistivity that is given without an axis is the inverse of the conductivity's mean over directions, the mean free path is a mean too, and the plasma energy a root mean square.", "The mean free path isn't scaled to the converged plasma energy, and its convergence with the mesh for the Fermi surface wasn't checked. With an eighth of the points on the mesh for the Fermi surface, the resistivity comes out within 1%, and the wire's differs by under 1%. The full mesh's density of states is within 3% of the converged one. The phonons' own mesh wasn't refined.", "In our tests on 20 superconductors, λ in r²SCAN was typically 1.5 times the value inferred from experiment."], "values": {"resistivity_300K_microohm_cm": 45, "resistivity_by_axis_300K_microohm_cm": {"a": 200, "c": 18}, "resistivity_rise_300K_percent_per_K": 0.35, "resistivity_77K_microohm_cm": 8.4, "resistivity_of_8nm_wire_along_best_of_three_axes_300K_microohm_cm": 21, "current_weighted_mean_free_path_300K_nm": 4.3, "drude_lifetime_300K_fs": 9.8, "electronic_thermal_conductivity_by_wiedemann_franz_300K_W_per_m_K": 16, "plasma_energy_eV": 3.3, "plasma_energy_by_axis_eV": {"a": 1.4, "c": 5.4}, "root_mean_square_fermi_speed_1e6_m_per_s": 0.39, "states_of_both_spins_at_fermi_level_per_eV_per_atom": 0.56, "electron_phonon_coupling_lambda": 0.36, "transport_electron_phonon_coupling": 0.45, "phonon_energy_below_which_half_of_the_transport_coupling_lies_meV": 12, "phonon_energy_below_which_half_of_the_resistivity_at_77K_lies_meV": 11}, "structure": {"cell": {"a": 7.676, "c": 3.614}, "sites": [["Hf", "3f", 0.3988, 0, 0], ["Hf", "3g", 0.7604, 0, 0.5], ["Ni", "1a", 0, 0, 0], ["Sb", "2d", "1/3", "2/3", 0.5]], "relaxed_in": "r²SCAN", "starting_structure": "a calculated one from the Materials Project"}, "ground_state": {"method": "r²SCAN", "program": "dft", "energy_above_hull_meV_per_atom": 0, "magnetic_order": "none"}, "notes_on_the_results": {"notes": ["In μΩ cm, the resistivity is 1207 times the transport coupling, λ_tr, over the square of the plasma energy in eV, times 0.97 for how fully 300 K excites the phonons, and times 0.95 for the rest: the current favours the states that scatter least, and the bands change within kT of the Fermi level. The rise with temperature and the value at 77 K are by Ziman's formula, which at 77 K lay 10 to 80% above the full Boltzmann equation in our tests.", "The wire is a square one along c, the best of three directions at right angles, whose walls scatter every electron diffusely. Wires in other directions may differ: in our two tests on cubic metals, they gave up to 7% more in NiAl, and about twice as much in ReO₃."]}, "run_times": {"this_property": ["r²SCAN single point, 2 runs (9 atoms): 8 s (63 k-points) and 49 s (686 k-points) on 4 vCPUs.", "r²SCAN relaxation (9 atoms, 250 k-points, 4 steps): 21 s on 16 vCPUs (Intel Xeon).", "r²SCAN DFPT electron–phonon coupling with its ground state, Boltzmann resistivity and Eliashberg equations (9 atoms, 128 k-points, 16-point q-mesh, 3,456-point fine k- and q-mesh): 14 min on 60 vCPUs (Intel Xeon).", "Together these used 15 vCPU-hours."]}}